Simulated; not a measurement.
{"formula": "CaBi2S4", "space_group": "Cmcm", "property": "band gap under pressure", "method": {"name": "r²SCAN+rVV10, from cells of slightly less and more volume with the shape and atoms relaxed, at 0 K", "program": "dft", "known_error": "In our tests of r²SCAN on nine mostly stiff crystals without moments, the gap's dE/d ln V was on average 1.0 eV from the measured one and its dE/dP 7 meV per GPa, though a soft crystal's error per GPa can be many times that."}, "notes": ["The remaining notes are on the crystal's structure and ground state.", "Without spin–orbit coupling, the gap in r²SCAN+rVV10 of a compound of Pb, Bi or Po can be far wider than the real one, as it is in PbTe and Bi₂Te₃.", "With spin–orbit coupling a gap in r²SCAN+rVV10 is usually too narrow, so it needn't be nearer the real one than the gap without."], "caution": "Some of these results are doubtful; see the notes after them.", "structure": {"cell": {"a": 3.94, "b": 13.119, "c": 13.495}, "sites": [["Ca", "4c", 0, 0.1151, 0.25], ["Bi", "8f", 0, 0.366, 0.0739], ["S", "4a", 0, 0, 0], ["S", "4c", 0, 0.4659, 0.25], ["S", "8f", 0, 0.2766, 0.6217]], "relaxed_in": "r²SCAN+rVV10", "starting_structure": "a calculated one from the Alexandria database"}, "values": {"gap_slope_with_pressure_meV_per_GPa": 8.3, "gap_slope_with_log_volume_eV": -0.54, "least_direct_gap_slope_with_log_volume_eV": 0.1, "hydrostatic_bulk_modulus_GPa": 65.0}, "ground_state": {"method": "r²SCAN+rVV10", "program": "dft", "energy_above_hull_meV_per_atom": 49, "band_gap_eV": 1.4, "band_gap_with_spin_orbit_eV": 0.54, "magnetic_order": "none"}, "notes_on_the_results": {"notes": ["With 2% less and more volume (steps of 0.02 in ln V), and the shape and atoms relaxed, the pressure changes by +1.36 and −1.24 GPa, which is a bulk modulus of 65.0 GPa. Each 1% of volume changes a by 0.31%, b by 0.31% and c by 0.38%.", "The r²SCAN+rVV10 gap changes by +11 meV when squeezed and by −11 meV when stretched, so dE/d ln V is −0.54 eV and dE/dP is 8.3 meV per GPa.", "The least direct gap changes by −3 meV when squeezed and by +1 meV when stretched, so its dE/d ln V is 0.10 eV and its dE/dP is −1.5 meV per GPa. The two sides differ, so that slope is rough.", "A slope of under 1 eV in the volume is within the method's error, so even its sign is unsure.", "Spin–orbit coupling more than halves the gap in r²SCAN+rVV10, so these values, which leave it out, may be far off."]}, "run_times": {"this_property": ["r²SCAN+rVV10 relaxation in a fixed cell, 6 runs (14 atoms, 180 k-points): from 16 s (5 steps) to 43 s (3 steps) on 16 vCPUs, summing to 2.4 min.", "r²SCAN+rVV10 single point with band energies, 3 runs (14 atoms, 24 k-points, bands at 33 k-points): 5 to 8 s each on 16 vCPUs, summing to 20 s.", "Together these used 44 vCPU-minutes."]}}